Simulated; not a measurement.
{"formula": "LaPdSbO6", "space_group": "P312", "property": "point defect", "of": {"defect": "Pd on La's site"}, "method": {"name": "r²SCAN supercell at one k-point, searched from several starting structures in PBEsol, relaxed in VASP, given its energies by single points in our DFT code, corrected for its size, and set against HSE06's band edges", "program": "VASP 6.6.1 for the supercells' structures, with our DFT code for their energies, our DFT code for the band edges and the permittivity, and pydefect 0.10.1 for the correction", "known_error": "This sort of defect wasn't checked systematically, but donors' levels deeper than 0.1 eV were 0.4 eV from measured ones on average, and anion vacancies' 0.6 eV; formation energies were 0.5 eV off for Schottky and Frenkel pairs, nearly all in halides, and a like calculation of neutral oxygen vacancies was 0.8 eV off. All those tests but the oxygen vacancies' had VASP's energies for the supercells, and not our DFT code's. The cells weren't relaxed again in our DFT code, which would usually change the energies only slightly."}, "notes": ["Charges from +3 to −3 were calculated, in a supercell of 72 atoms whose images lie 10.5 Å apart. There, at one mean-value k-point, away from Γ, VASP relaxed 25 defect structures with PBEsol, and then, with r²SCAN, the best at each charge that the defect held. A relaxation stops, often at its first step in the second functional, once it is predicted to gain under 4 meV more in the first or 8 meV in the second, and that gain is counted. One that runs out of steps may have up to 50 meV left. The size correction (after Kumagai and Oba) uses a static permittivity of 12.9 to 15.3 by axis.", "Where Pd has a partly filled d or f shell, its levels are less sure, since r²SCAN misplaces such a shell.", "The remaining notes are on the crystal's structure and ground state.", "In our tests on compounds of Rh, Ir, Pd, Pt or Au with oxygen or a halogen, the gap in r²SCAN was typically 30 to 50% narrower than HSE06's, which may itself be too wide."], "caution": "Some of these results are doubtful; see the notes after them.", "structure": {"cell": {"a": 5.232, "c": 5.237}, "sites": [["La", "1a", 0, 0, 0], ["Pd", "1d", "1/3", "2/3", 0.5], ["Sb", "1f", "2/3", "1/3", 0.5], ["O", "6l", 0.3673, 0.0014, 0.7107]], "relaxed_in": "r²SCAN", "starting_structure": "a calculated one, made by putting other elements into a structure from the Materials Project or the Crystallography Open Database and relaxing it with the learned potential PET-OMat"}, "values": {"host_band_gap_eV": 3.55, "stable_charges": null, "transition_levels": [{"charges": "+3/+1", "above_valence_band_eV": null, "below_conduction_band_eV": null}, {"charges": "+1/0", "above_valence_band_eV": null, "below_conduction_band_eV": null}, {"charges": "0/-1", "above_valence_band_eV": null, "below_conduction_band_eV": null}, {"charges": "-1/-2", "above_valence_band_eV": 2.92, "below_conduction_band_eV": 0.62}, {"charges": "-2/-3", "above_valence_band_eV": 3.24, "below_conduction_band_eV": 0.31}], "formation_energy_with_fermi_level_at_valence_band_top_eV": {"+3": null, "+1": null, "0": null, "-1": 4.27, "-2": 7.19, "-3": 10.43}, "formation_energy_with_fermi_level_in_mid_gap_eV": 2.49, "growth_for_these_energies": {"chemical_potentials_from_elements_at_0_K_eV": {"Pd": -0.66, "La": -9.37}, "in_equilibrium_with": ["solid LaSbO₄ from the Materials Project", "solid PdO from the Materials Project", "solid LaSb₃O₉ from the Materials Project"]}, "opposite_growth": {"chemical_potentials_from_elements_at_0_K_eV": {"Pd": -0.66, "La": -8.99}, "in_equilibrium_with": ["solid LaSbO₄ from the Materials Project", "solid PdO from the Materials Project", "solid LaPd₂O₄ from the Materials Project"], "adds_to_formation_energy_eV": 0.38}, "unpaired_electrons": {"+3": 0, "+1": 0, "0": 1, "-1": 2, "-2": 1, "-3": 0}}, "ground_state": {"method": "r²SCAN", "program": "our DFT code", "energy_above_hull_meV_per_atom": 0, "magnetic_order": "none"}, "notes_on_the_results": {"notes": ["Aligned by the mean electrostatic potential, HSE06's valence-band top lies 0.92 eV below r²SCAN's, and its conduction-band bottom 0.44 eV above r²SCAN's, whose gap is 2.19 eV with the supercell's settings. These values leave out spin–orbit coupling, which narrows the ground state's gap by 0.05 eV. Unless it is said below, a deep level stays put while those edges move, so its depth changes by that edge's shift.", "The formation energies and levels are from single points in our DFT code with r²SCAN, at the same k-point, on the structures that VASP relaxed: the perfect cell's and the defect's at charges of +3, +2, +1, 0, −1, −2 and −3. The elements' energies are our DFT code's too, as the chemical potentials are. The structures, the spins, the orbitals that decide which states count and the relaxation that follows a capture are VASP's. So are r²SCAN's own gap and band edges above, and the energy by which the perfect crystal traps a carrier, which therefore compares only roughly with the energies here.", "At a charge of +1, it has 6 O at 2.26 to 2.31 Å, where La had 6 O at 2.44 Å. At a charge of 0, with one unpaired electron and 64% of the atoms' spin on one Pd, it has 6 O at 2.24 to 2.40 Å, where La had 6 O at 2.44 Å. At a charge of +3, it has 6 O at 2.08 to 2.49 Å, where La had 6 O at 2.44 Å, and lies 0.3 Å off the site, and one O atom has moved 1.1 Å off its site, and two O have formed a bond of 1.48 Å. At a charge of −1, with two unpaired electrons and 72% of the atoms' spin on one Pd, it has 6 O at 2.35 to 2.38 Å, where La had 6 O at 2.44 Å. At a charge of −2, with one unpaired electron and 69% of the atoms' spin on one Pd, it has 6 O at 2.33 to 2.46 Å, where La had 6 O at 2.44 Å.", "By these energies the crystal can't form from O₂ at 1000 K and 1 bar (−1.10 eV for O), so the growth that needs the least of that gas is taken, whether or not it is the best.", "The following capture's numbers are only for information, and aren't settled, since the energy of one of its two charges isn't. At a charge of 0 the defect can capture an electron from the conduction-band bottom, which frees 2.24 eV. The atoms then move, by 2.2 amu^½ Å in mass-weighted distance, and give 0.43 eV to phonons, so the emission peaks at 1.81 eV. Of that relaxation, 0.18 eV is the correction for the cell's size, mostly for the ions' polarisation beyond it. The motion and its forces are only those within the cell. By the forces that set off that motion, the phonons' mean energy is 51 meV. That makes the band 0.35 eV wide at half its height in the cold, and 0.40 eV at 300 K. The classical barrier to capture and the Huang–Rhys factor are too sensitive to the small forces that were left on the initial structure to be given. Any error in HSE06's gap passes into these energies. Stiff modes rule the phonons' mean energy, so a Huang–Rhys factor made from it would be a lower bound. This isn't the light of a transition within Pd's own d or f shells, which wasn't calculated. The electron is taken from its band's edge, though by this method it first traps itself in this crystal, by 0.79 eV, which would lower the zero-phonon line by as much. In our tests in GaN, this method's emission peaks were 0.15 to 0.9 eV too low.", "Where this defect's charge is +3 or +2, an atom has left its site, or a carrier lies some way off, so the defect has no clear centre. The size correction's point charge is then put at whichever of several places, among the defect's parts, makes the correction largest. One point charge describes so extended a defect only roughly, so those energies and their levels are less sure.", "This method gives each carrier all of its band edge's move from r²SCAN to HSE06, or none of it, though a carrier may really take a part. Carriers that several atoms near the defect share are given none, which may leave the calculated state too low at a charge of +3, +2, +1 and 0. So the energy at a charge of +3, +2, +1 or 0 turns on that, and isn't settled. That leaves the list of stable charges and the levels (+3/+1), (+1/0) and (0/−1) unsettled.", "These numbers aren't settled, and are only for information. The charges that came out stable are +3, +1, 0, −1, −2 and −3. With the Fermi level at the valence-band top, the formation energy came out at 1.66 eV at a charge of +3, 2.50 eV at +2, 1.79 eV at +1 and 2.96 eV at 0. Counted from the valence-band top, the runs put the level (+3/+1) at 0.07 eV, the level (+1/0) at 1.17 eV and the level (0/−1) at 1.31 eV.", "With the Fermi level less than 0.07 eV below the conduction-band bottom its energy is below zero, so it would form until it had pushed the Fermi level back.", "The level (−2/−3) lies inside r²SCAN's own conduction band, and would leave the gap if it moved with that edge to HSE06's. By this method, the last hole at a charge of +3 is bound hardly more deeply, if at all, than one that traps itself in the perfect crystal, which gains 0.40 eV with its self-interaction avoided. So it may belong or pass to the host, and that charge may not be stable. By this method, the last electron at a charge of −2 and −3 is bound hardly more deeply, if at all, than one that traps itself in the perfect crystal, which gains 0.79 eV with its self-interaction avoided. So it may belong or pass to the host, and those charges may not be stable. Its structure at a charge of −3 isn't described here, and may differ by bonds that are broken or made. Each charge's spin was chosen at a k-point that splits degenerate levels, and in PBEsol unless another came close there, so a higher one may be the true one. Only the nearest neighbours are listed, so longer bonds may be left out. In such a compound of Pd, HSE06's gap may be too wide as well as too narrow, and the levels' depths err with it. The edges' error also passes into the formation energies of charged states, and of those with a shallow or localised carrier."]}, "run_times": {"this_property": ["Our DFT code, r²SCAN single point, 9 runs: from 6 s (9 atoms, 81 k-points) to 77 s (72 atoms, 1 k-point) on 4 vCPUs, summing to 6.5 min.", "Our DFT code, HSE06 single point with band energies (9 atoms, 81 k-points, bands at 7 k-points): 1.8 min on 16 vCPUs (AMD EPYC).", "Our DFT code, r²SCAN single point with band energies (9 atoms, 6×6×6 k-mesh, bands at 4 k-points): 10 s on 4 vCPUs (AMD EPYC).", "Our DFT code, r²SCAN DFPT Γ-point phonons, permittivity and Born charges with their ground state (9 atoms, 5×5×5 k-mesh, further k-points of its own for the field's response): 99 s on 4 vCPUs (Intel Xeon Platinum 8259CL).", "pydefect, finite-size charge corrections, 31 runs: 2 to 3 s each on 4 vCPUs, summing to 68 s.", "Its runs, timed or not, include those on the perfect crystal, and any on an element, but not those behind its hull of competing phases."]}}